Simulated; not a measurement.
{"formula": "ScTi5In6", "space_group": "Immm", "property": "electric field gradients and quadrupole couplings", "method": {"name": "r²SCAN", "program": "dft", "known_error": "In our tests on 74 crystals, none a known magnet or with a U, 83 quadrupole couplings lay typically 10% from the measured ones, but small ones can be far off, and in four salts with nearly degenerate d orbitals Fe's Mössbauer splittings were mostly 1.6 to 3 times too large."}, "notes": ["The gradients are for atoms at rest. Vzz is the tensor's principal value of largest size. A coupling is the size of eQVzz/h, for the isotope's tabulated quadrupole moment Q (Stone, IAEA, INDC(NDS)-0833, 2021). A site's number counts its element's sites in the structure's order.", "Spin–orbit coupling is left out, which can move the gradients at and beside In. In our tests it moved some heavy elements' by next to nothing, and Bi's in Bi₂Se₃ by over half.", "The gradients are those of the magnetic state, whose order, uneven filling of the orbitals or slight distortion can give a site a gradient or an asymmetry that the structure's symmetry forbids. Where it makes a site's atoms differ, the largest is given. An NQR line leaves out the hyperfine field of that order, which would split it.", "The remaining notes are on the crystal's structure and ground state.", "r²SCAN can give a metal moments that are too large, or that the real one lacks, and can choose the wrong order."], "caution": "Some of these results are doubtful; see the notes after them.", "structure": {"cell": {"a": 4.262, "b": 8.687, "c": 12.806}, "sites": [["Sc", "2a", 0, 0, 0], ["Ti", "2d", 0.5, 0, 0.5], ["Ti", "4i", 0, 0, 0.3328], ["Ti", "4j", 0.5, 0, 0.1711], ["In", "4h", 0, 0.2454, 0.5], ["In", "8l", 0, 0.252, 0.1671]], "relaxed_in": "r²SCAN", "starting_structure": "a calculated one from the Alexandria database"}, "values": {"sites": {"Sc": {"Vzz_1e21_V_per_m2": 1.41, "asymmetry": 0.33, "isotope": "45Sc", "quadrupole_coupling_size_MHz": 7.5, "highest_NQR_line_MHz": 1.59}, "Ti1": {"Vzz_1e21_V_per_m2": 3.86, "asymmetry": 0.17, "isotope": "49Ti", "quadrupole_coupling_size_MHz": 23.1, "highest_NQR_line_MHz": 4.93}, "Ti2": {"Vzz_1e21_V_per_m2": 1.7, "asymmetry": 0.14, "isotope": "49Ti", "quadrupole_coupling_size_MHz": 10.1, "highest_NQR_line_MHz": 2.17}, "Ti3": {"Vzz_1e21_V_per_m2": 0.61, "asymmetry": 0.68, "isotope": "49Ti", "quadrupole_coupling_size_MHz": 3.65, "highest_NQR_line_MHz": 0.743}, "In1": {"Vzz_1e21_V_per_m2": -13.3, "asymmetry": 0.11, "Vzz_axis": "along b", "isotope": "115In", "quadrupole_coupling_size_MHz": 247, "highest_NQR_line_MHz": 41.2}, "In2": {"Vzz_1e21_V_per_m2": -13.6, "asymmetry": 0.06, "Vzz_axis": "along b", "isotope": "115In", "quadrupole_coupling_size_MHz": 255, "highest_NQR_line_MHz": 42.4}}}, "ground_state": {"method": "r²SCAN", "program": "dft", "energy_above_hull_meV_per_atom": 0, "magnetic_order": "antiferromagnetic", "kind_of_order_is_decided_in_this_method": false}, "notes_on_the_results": {"notes": ["By Löwdin's projections, In1's p orbital along the axis of Vzz holds 1.04 electrons, and the two across it 0.76 each on average; In2's p orbital along the axis of Vzz holds 1.04 electrons, and the two across it 0.76 each on average. These counts move charge from anions to cations, so they compare only between sites with like neighbours, and to about 0.03 electron. In our tests such counts followed large changes of a gradient, but not always those of about 10%.", "At Sc, Ti1, Ti2 and Ti3, a coarser mesh of k-points may change the gradient by up to a quarter, or by 0.04 × 10²¹ V/m² where it is small.", "The remaining notes are on the crystal's structure and ground state.", "The magnetic order is undecided, since the lowest states are too close to rank with confidence."]}, "run_times": {"this_property": ["r²SCAN single point with electric field gradients, 2 runs (24 atoms, spin-polarised): 69 s (192 k-points) and 2.3 min (384 k-points) on 16 vCPUs (AMD EPYC).", "r²SCAN single point (24 atoms, 200 k-points, spin-polarised): 7.8 min on 16 vCPUs (AMD EPYC).", "Together these used 3.0 vCPU-hours."]}}